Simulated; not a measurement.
{"formula": "Zn2InPN4", "space_group": "Pmn2_1", "property": "dielectric response", "method": {"name": "r²SCAN perturbation theory, at 0 K", "program": "dft", "known_error": "In our tests against measurements, in r²SCAN, electronic permittivities of main-group and closed-shell compounds were typically 4% too high (65 crystals), and static ones under 20 were 4% off (85, mostly measured at room temperature)."}, "notes": ["The indices and the reflectance, at normal incidence, hold well below the gap and above the vibrations, and the polarisability is by Clausius and Mossotti's relation. A single permittivity is a mean over directions, and the single index and the reflectance follow from the mean electronic permittivity. The principal indices are listed lowest first, and the birefringence is their spread.", "Tensors have x along a and y in the plane of a and b, and a Born tensor is that of the atom at its site's listed position, with a row for each direction of the field. An element's sites are numbered in the structure's order.", "The listed frequencies are harmonic, at Γ and transverse, with each degenerate set given once. Stability away from Γ wasn't calculated.", "The static permittivity is for a cell that keeps its shape, so it leaves out any part from a piezoelectric strain.", "The remaining notes are on the crystal's structure and ground state.", "The gap in r²SCAN is typically 20 to 30% too narrow, by our tests."], "caution": "Some of these results are doubtful; see the notes after them.", "structure": {"cell": {"a": 6.389, "b": 5.513, "c": 5.226}, "sites": [["Zn", "4b", 0.2477, 0.1694, 0], ["In", "2a", 0, 0.3476, 0.4986], ["P", "2a", 0, 0.6806, 0.0015], ["N", "2a", 0, 0.3912, 0.9101], ["N", "2a", 0, 0.6958, 0.3169], ["N", "4b", 0.2095, 0.8222, 0.8866]], "relaxed_in": "r²SCAN", "starting_structure": "a calculated one from the Alexandria database"}, "values": {"static_permittivity": 10.8, "electronic_permittivity": 5.42, "ionic_permittivity": 5.36, "refractive_index": 2.33, "principal_refractive_indices": [2.281, 2.346, 2.355], "birefringence": 0.075, "reflectance_below_the_gap": 0.159, "electronic_polarisability_Å3_per_formula_unit": 13.1, "static_permittivity_tensor": [[11.0, 0, 0], [0, 10.1, 0], [0, 0, 11.3]], "electronic_permittivity_tensor": [[5.55, 0, 0], [0, 5.2, 0], [0, 0, 5.51]], "born_charges_e": [{"site": "Zn", "mean": 2.03, "tensor": [[1.86, -0.01, -0.01], [0.05, 2.16, 0.04], [0, -0.11, 2.08]]}, {"site": "In", "mean": 3.06, "tensor": [[3.25, 0, 0], [0, 2.71, -0.01], [0, -0.14, 3.22]]}, {"site": "P", "mean": 3.46, "tensor": [[3.72, 0, 0], [0, 3.13, -0.19], [0, 0.42, 3.53]]}, {"site": "N1", "mean": -2.65, "tensor": [[-2.23, 0, 0], [0, -3.23, -0.33], [0, -0.5, -2.48]]}, {"site": "N2", "mean": -2.65, "tensor": [[-2.21, 0, 0], [0, -2.05, 0.11], [0, -0.08, -3.69]]}, {"site": "N3", "mean": -2.64, "tensor": [[-3.12, -0.58, 0.47], [-0.38, -2.44, 0.21], [0.36, 0.14, -2.36]]}], "infrared_active_frequencies_cm-1": [113, 132, 145, 167, 167, 179, 185, 193, 196, 206, 217, 327, 327, 332, 360, 388, 471, 474, 484, 506, 574, 583, 595, 610, 613, 623, 634, 651, 827, 831, 856, 864, 877, 883, 897], "permittivity_that_each_adds": [0.0, 0.0, 0.04, 0.02, 0.04, 0.01, 0.0, 0.0, 0.0, 0.04, 0.01, 1.13, 0.98, 1.01, 0.01, 0.0, 0.01, 0.01, 0.0, 0.0, 0.02, 0.03, 0.05, 0.29, 0.38, 0.29, 0.01, 0.0, 0.02, 0.39, 0.17, 0.23, 0.07, 0.05, 0.05], "other_optical_frequencies_cm-1": [113, 120, 158, 188, 365, 424, 485, 564, 652, 863], "highest_polar_longitudinal_frequency_cm-1": 959}, "ground_state": {"method": "r²SCAN", "program": "dft", "energy_above_hull_meV_per_atom": 0, "magnetic_order": "none"}, "notes_on_the_results": {"notes": ["The k-mesh may be coarse for the vibrations. It wasn't refined further, since a small error in their forces would change the static permittivity by under 4%.", "Of the 5.36 that the ions add to the mean permittivity, 1.13 comes from the vibration at 327 cm⁻¹ (kinetic energy 40% N, 30% P and 22% Zn), 1.01 from that at 332 cm⁻¹ (43% N, 29% P, 16% Zn and 11% In) and 0.98 from that at 327 cm⁻¹ (38% N, 32% P and 28% Zn). The polar vibrations' mean frequency, weighted by what each adds and taken over inverse squares, is 382 cm⁻¹. That leaves out those under 167 cm⁻¹, which together add only 0.07.", "The lowest optical vibration's kinetic energy is 80% In and 10% N, and the highest one's 69% N and 31% P."]}, "run_times": {"this_property": ["r²SCAN DFPT Γ-point phonons, permittivity and Born charges with their ground state (16 atoms, 96 k-points, further k-points of its own for the field's response): 66 s on 16 vCPUs (AMD EPYC)."]}}